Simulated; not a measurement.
{"formula": "Ca3MgRh8", "space_group": "R3m", "property": "Bader charges", "method": {"name": "r²SCAN, with Bader's analysis of the density", "program": "our DFT code", "known_error": "In our tests on over 100 crystals, our DFT code's and VASP's mean charges of an element differed by 0.01 e in the median, and by about 0.3 e at most, in perchlorates, where our DFT code's match a calculation with all the electrons."}, "notes": ["A Bader charge is not an oxidation state: in a salt it's usually smaller, and in an alloy it also counts how the atoms share the space.", "Our own script averages the atoms' charges, and gives any maximum of the density on a bond between two like atoms of a non-metal or metalloid to those atoms.", "Electrons between the atoms, as in an electride, count as an atom's unless the density has a maximum there."], "caution": "The crystal's structure or ground state is in some doubt; see the notes after the results.", "values": {"mean_charges_e": {"Ca": 1.34, "Mg": 1.6, "Rh": -0.7}, "mean_basin_volumes_Å3": {"Ca": 12.4, "Mg": 6.4, "Rh": 20.3}}, "structure": {"cell": {"a": 5.264, "c": 25.736}, "sites": [["Ca", "3a", 0, 0, 0], ["Ca", "3a", 0, 0, 0.1263], ["Ca", "3a", 0, 0, 0.5026], ["Mg", "3a", 0, 0, 0.6266], ["Rh", "3a", 0, 0, 0.3135], ["Rh", "3a", 0, 0, 0.8136], ["Rh", "9b", 0.1656, 0.8344, 0.8986], ["Rh", "9b", 0.1681, 0.8319, 0.3953]], "relaxed_in": "r²SCAN", "starting_structure": "a calculated one from the Alexandria database"}, "ground_state": {"method": "r²SCAN", "program": "our DFT code", "energy_above_hull_meV_per_atom": 30, "magnetic_order": "none", "kind_of_order_is_decided_in_this_method": false}, "notes_on_the_results": {"notes": ["The remaining notes are on the crystal's structure and ground state.", "The magnetic order is undecided, since the lowest states are too close to rank with confidence."]}, "run_times": {"this_property": ["Our DFT code, r²SCAN single point with Bader charges (12 atoms, 500 k-points): 51 s on 4 vCPUs (AMD EPYC)."]}}